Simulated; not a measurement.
{"formula": "Ba2Bi3Sb2", "space_group": "C2/m", "property": "orbital make-up of the electronic states", "method": {"name": "r²SCAN+rVV10, with Löwdin's projections of the states", "program": "our DFT code", "known_error": "In our tests on 61 crystals, our DFT code and VASP agreed within 0.05 eV on a centre and 1 point on a share nine times in ten, but another choice of orbitals often changes a share by 10 to 60% of itself, and typically moves a centre by 0.1 eV, or by 0.3 for an early metal's d and 0.7 for a metal's p."}, "notes": ["Our DFT code projects the states on free atoms' orbitals, made orthogonal by Löwdin's method, and our own script averages over energy, so counts and shares are approximate.", "A shell's centre is the mean energy of the middle 80% of its filled states, over all its element's atoms, and its marks are the means around their 10% and 90% points. Its count includes its share of the bonds, so a formally empty shell has one too.", "Energies are from the Fermi level, and states are counted down to −17 eV. A shell may have gaps between its marks, so its centre is a mean and needn't be a level. Weight in a distant band can pull a mark far out, and the centre too.", "Densities of states are of both spins, and are converged to about 5%, except beside narrow peaks and in dips. Those at the Fermi level are averaged over about 0.1 eV, so beside a steep edge they take in its tail.", "The rest of the states lies in shells that aren't named, such as most elements' outer s, or in no orbital, as between the atoms. Most metals' empty p shells aren't projected on, so their neighbours' counts and shares take in part of that weight.", "The empty d shell of Ba is projected on for the shares, and not for the counts.", "The d shell of Ba is wide enough to take in part of the neighbours' states, so its weight at the Fermi level can be too high.", "These states are calculated without spin–orbit coupling, which would split Ba 5p, Bi 6p and Sb 5p."], "structure": {"cell": {"a": 12.408, "b": 5.464, "c": 7.546, "beta": 98.99}, "sites": [["Ba", "4i", 0.3708, 0, 0.2119], ["Bi", "2a", 0, 0, 0], ["Bi", "4i", 0.118, 0, 0.4205], ["Sb", "4i", 0.3349, 0, 0.7298]], "relaxed_in": "r²SCAN+rVV10", "starting_structure": "a calculated one from the Alexandria database"}, "values": {"filled_shells": {"Ba 5p": {"electrons_per_atom": 6.0, "centre_eV": -14.07, "lower_mark_eV": -14.2, "upper_mark_eV": -13.8}, "Bi 6s": {"electrons_per_atom": 1.9, "centre_eV": -10.79, "lower_mark_eV": -12.3, "upper_mark_eV": -6.2}, "Bi 6p": {"electrons_per_atom": 3.5, "centre_eV": -2.43, "lower_mark_eV": -6.4, "upper_mark_eV": -0.5}, "Sb 5s": {"electrons_per_atom": 1.8, "centre_eV": -9.0, "lower_mark_eV": -11.1, "upper_mark_eV": -5.2}, "Sb 5p": {"electrons_per_atom": 3.8, "centre_eV": -2.45, "lower_mark_eV": -5.8, "upper_mark_eV": -0.8}}, "states_at_the_fermi_level_per_eV_per_atom": 0.4, "mean_states_per_eV_per_atom_in_ranges_from_the_fermi_level": {"−1.5 to 0 eV": 0.62, "−0.3 to 0 eV": 0.43, "0 to 0.3 eV": 0.36, "0 to 1.5 eV": 0.53}, "shares_at_the_fermi_level_percent": {"Bi 6p": 47, "Sb 5p": 26, "Ba 5d": 17, "Bi 6s": 3, "Sb 5s": 2, "the rest": 4}, "states_at_the_fermi_level_per_eV_per_atom_of_its_element": {"Ba 5d": 0.24, "Bi 6s": 0.03, "Bi 6p": 0.44, "Sb 5s": 0.032, "Sb 5p": 0.37}}, "ground_state": {"method": "r²SCAN+rVV10", "program": "our DFT code", "energy_above_hull_meV_per_atom": 104, "magnetic_order": "none"}, "notes_on_the_results": {"notes": ["Within 1.5 eV of the Fermi level the density of states, per eV and atom and averaged over about 0.1 eV, is highest (0.87) at −0.70 eV. It stays above half of that from −1.93 to −0.23 eV, which reaches beyond those 1.5 eV. Within 1.5 eV of the Fermi level it is lowest (0.33) at +0.30 eV."]}, "run_times": {"this_property": ["Our DFT code, r²SCAN+rVV10 single point with density of states, 2 runs (7 atoms, 245 k-points, 1,521-point k-mesh for the density of states): 32 to 46 s each on 16 vCPUs (AMD EPYC).", "Of these, the runs added for the analysis of the shells (methods run: r²SCAN+rVV10) used 12 vCPU-minutes.", "Of these, the runs added for the analysis of the Fermi level (methods run: r²SCAN+rVV10) used 8.5 vCPU-minutes.", "A calculation may also rest on runs that weren't added for it."]}}